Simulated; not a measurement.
{"formula": "CsRbTl2Cl4", "space_group": "P2/m", "property": "spin–orbit splittings at the band edges", "method": {"name": "r²SCAN with spin–orbit coupling", "program": "dft", "known_error": "In our tests on 11 semiconductors with no atom heavier than tellurium, r²SCAN's split-off energies were typically 5% under the measured ones (in Carrier and Wei, arXiv:cond-mat/0403409), while its gaps are usually too narrow, and its spin splittings have had only one test against measurement (Sakano et al., arXiv:1205.3005)."}, "notes": ["The bands, and so the gap, were made self-consistent with spin–orbit coupling, with no atom moved.", "The crystal has an inversion, which with time reversal keeps every level twofold, so no band's spins are split.", "Coordinates of k are in the reciprocal axes of the conventional cell.", "The remaining notes are on the crystal's structure and ground state.", "Without spin–orbit coupling, the gap in r²SCAN+rVV10 of a halide of Tl or Pb is typically about 10% too narrow.", "With spin–orbit coupling a gap in r²SCAN+rVV10 is usually too narrow, so it needn't be nearer the real one than the gap without."], "values": {"r²SCAN_gap_without_the_coupling_eV": 3.72, "r²SCAN_gap_with_the_coupling_eV": 3.51, "valence_top_at": "zone-boundary point k = (0, 0.5, 0.5)", "conduction_bottom_at": "zone-boundary point k = (0.5, 0, 0)", "valence_spin_splitting_meV": 0, "valence_spin_splitting_coefficient_α_eV_Å": 0, "conduction_spin_splitting_meV": 0, "conduction_spin_splitting_coefficient_α_eV_Å": 0}, "structure": {"cell": {"a": 7.98, "b": 4.64, "c": 8.059, "beta": 109.58}, "sites": [["Cs", "1a", 0, 0, 0], ["Rb", "1f", 0, 0.5, 0.5], ["Tl", "1e", 0.5, 0.5, 0], ["Tl", "1g", 0.5, 0, 0.5], ["Cl", "2m", 0.2604, 0, 0.7464], ["Cl", "2n", 0.2664, 0.5, 0.2627]], "relaxed_in": "r²SCAN+rVV10", "starting_structure": "a calculated one from the Alexandria database"}, "ground_state": {"method": "r²SCAN+rVV10", "program": "dft", "energy_above_hull_meV_per_atom": 40, "magnetic_order": "none"}, "notes_on_the_results": {"notes": ["Without the coupling, neither edge is a threefold level that lies clear of the other bands, so no split-off energy is given."]}, "run_times": {"this_property": ["r²SCAN single point, 2 runs (8 atoms): 7 s (32 k-points) and 16 s (128 k-points) on 4 vCPUs (Intel Xeon).", "r²SCAN single point with band energies, 2 runs (8 atoms, 32 k-points): 14 s (bands at 37 k-points) and 25 s (bands at 96 k-points) on 4 vCPUs (Intel Xeon).", "r²SCAN+SOC single point with band energies (8 atoms, 32 k-points, with a search for the band edges over many further k-points): 8 s on 16 vCPUs (AMD EPYC).", "Together these used 6.3 vCPU-minutes."]}}